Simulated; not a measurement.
{"formula": "TlNpBr4", "space_group": "C2/c", "property": "Mössbauer parameters", "of": {"nucleus": "237Np"}, "method": {"name": "r²SCAN+rVV10", "program": "dft", "known_error": "In our tests its isomer shifts missed 6 measured ones by 6 mm/s on average, of a range of 92."}, "notes": ["The parameters are for atoms at rest. They are calculated with harder PAW data than usual. Velocities are for the γ ray of 59.54 keV. The coupling is eQVzz, for the ground level's tabulated quadrupole moment Q of +3886 mb (Stone, IAEA, INDC(NDS)-0833, 2021).", "The isomer shift is against NpAl₂, from the density at the nucleus by a straight line that is fitted to the measured shifts of 6 sites. So few sites, of which only one is in a metal, make the known error itself unsure. The one of Np(VI) was missed by 16 mm/s when it was left out of the fit. We haven't compared this nucleus's calculated couplings with measured ones.", "Spin–orbit coupling is left out, which can move the gradients at and beside Tl and Np. In our tests it moved some heavy elements' by next to nothing, and Bi's in Bi₂Se₃ by over half.", "The gradients are those of the magnetic state, whose order, uneven filling of the orbitals or slight distortion can give a site a gradient or an asymmetry that the structure's symmetry forbids.", "The remaining notes are on the crystal's structure and ground state.", "A partly filled 5f shell has several states in r²SCAN, and a calculation can end in one that is up to 0.1 eV per atom above the lowest, with another gap and another ranking of the magnetic orders.", "The ground state's moments on neptunium are the spins alone, without the orbital moments that spin–orbit coupling brings. The real moments on neptunium, and their order, may be quite different, or they may vanish.", "r²SCAN puts the filled 5f levels of neptunium too high and the empty ones too low, so the real gap may be much wider than r²SCAN's, as it was by 1.5 to 2 eV in our tests of three dioxides.", "With spin–orbit coupling a gap in r²SCAN+rVV10 is usually too narrow, so it needn't be nearer the real one than the gap without.", "r²SCAN+rVV10 can choose the wrong magnetic order, or give one to a crystal that really has none."], "caution": "The crystal's structure or ground state is in some doubt; see the notes after the results.", "values": {"sites": {"Np": {"isomer_shift_mm_per_s": 29, "quadrupole_coupling_mm_per_s": null}}}, "structure": {"cell": {"a": 17.895, "b": 4.473, "c": 11.903, "beta": 114.7}, "sites": [["Tl", "4e", 0, 0.2414, 0.25], ["Np", "4c", 0.25, 0.25, 0], ["Br", "8f", 0.0838, 0.2603, 0.9728], ["Br", "8f", 0.2026, 0.2499, 0.3244]], "relaxed_in": "r²SCAN+rVV10", "starting_structure": "a calculated one from the Alexandria database"}, "ground_state": {"method": "r²SCAN+rVV10", "program": "dft", "energy_above_hull_meV_per_atom": 95, "magnetic_order": "ferromagnetic", "kind_of_order_is_decided_in_this_method": false}, "notes_on_the_results": {"notes": ["At Np the calculation gives a quadrupole coupling eQVzz of +50.94 mm/s, from Vzz = +26.0 at 82° to its shortest bond (to Br) and η = 0.68, with Vzz in 10²¹ V/m².", "No quadrupole coupling is given as a value, since the f shell may be partly filled, and this calculation can't be relied on for which of its orbitals are filled.", "No hyperfine field is given, since at Np it usually comes mostly from the 5f electrons' orbital moment, which needs spin–orbit coupling.", "The remaining notes are on the crystal's structure and ground state.", "The magnetic order is undecided, since the lowest states are too close to rank with confidence."]}, "run_times": {"this_property": ["r²SCAN+rVV10 single point with electric field gradients (12 atoms, 120 k-points, spin-polarised, 800 eV cutoff): 17 min on 32 vCPUs (Intel Xeon)."]}}